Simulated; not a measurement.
{"formula": "Cs3B6H12Se4Br", "space_group": "P6_3mc", "property": "surface energy and band edges", "of": {"face": "(1 0 -1 1)", "terminations": ["half a plane of H, with B at 0.64 Å beneath it as cut", "Br, with half a plane of H at 0.10 Å and H at 0.53 Å beneath it as cut"]}, "method": {"name": "r²SCAN on a slab", "program": "dft"}, "notes": ["The cut isn't flat, but goes round some atoms.", "The cut breaks 14.5 Cs–H (3.16 to 3.40 Å), 5.1 Cs–Se (3.81 to 3.82 Å) and 2.2 Cs–Br (3.63 Å) bonds per nm², for the two new faces together.", "The slab's two sides differ, so its energy and stress are their means, and any pair of numbers is in the order of the terminations.", "The slab is bare and stoichiometric. A learned potential (PET-OMat) chose its cut.", "The remaining notes are on the crystal's structure and ground state.", "The gap in r²SCAN is typically 20 to 30% too narrow, by our tests."], "caution": "Some of these results are doubtful; see the notes after them.", "values": {"mean_surface_energy_J_per_m2": null, "ionisation_energy_eV": null, "electron_affinity_eV": null}, "structure": {"cell": {"a": 10.721, "c": 8.887}, "sites": [["Cs", "6c", 0.1558, 0.8442, 0], ["B", "6c", 0.2308, 0.7692, 0.3657], ["B", "6c", 0.4363, 0.5637, 0.6689], ["H", "6c", 0.4338, 0.5662, 0.8046], ["H", "6c", 0.4963, 0.5037, 0.6174], ["H", "12d", 0.1076, 0.4044, 0.3236], ["Se", "2b", "1/3", "2/3", 0.2765], ["Se", "6c", 0.2258, 0.7742, 0.5969], ["Br", "2a", 0, 0, 0.254]], "relaxed_in": "r²SCAN", "starting_structure": "a calculated one from the Materials Project", "slab": {"atoms": 156, "thickness_A": 19.3, "surface_cell": {"a": 10.72, "b": 13.93, "gamma": 67.4}}}, "ground_state": {"method": "r²SCAN", "program": "dft", "energy_above_hull_meV_per_atom": 0, "magnetic_order": "none"}, "notes_on_the_results": {"notes": ["As cut, the slab has an electric field inside, from a polar cut or from charge that passes between its sides, and it wasn't relaxed. Another termination of this face needn't have one. Such a field tilts a slab's levels, and makes its energy depend on its thickness. So its figures are unreliable, and none is given as a value."], "on_the_method": {"known_error": "None applies, since it gives no value."}}, "run_times": {"this_property": ["The learned potential PET-OMat, first guess at the structure, which DFT may not use (52 atoms): 9 s on 4 vCPUs (Intel Xeon).", "The learned potential PET-OMat, screening and relaxations of candidate slabs, 5 runs: from 3.1 min (at most 128 atoms, 1 face) to 12 min (at most 200 atoms, 4 faces) on 16 vCPUs (AMD EPYC), summing to 29 min.", "r²SCAN relaxation in a fixed cell, 8 runs (cell with vacuum): from 36 s (104 atoms, 4 k-points, 6 steps) to 88 s (156 atoms, 4 k-points, 6 steps) on 16 vCPUs (AMD EPYC), summing to 7.6 min.", "r²SCAN single point, 20 runs: from 25 s (104 atoms, 2 k-points, cell with vacuum) to 3.8 min (156 atoms, 36 k-points, cell with vacuum) on 16 vCPUs (AMD EPYC), summing to 23 min.", "r²SCAN single point, 3 runs (52 atoms): from 24 s (12 k-points) to 43 s (18 k-points) on 4 vCPUs (AMD EPYC), summing to 1.7 min.", "r²SCAN single point with band energies, 4 runs (156 atoms, 6 k-points, cell with vacuum): from 2.7 min to 3.6 min (both of those: bands at 10 k-points) on 16 vCPUs (AMD EPYC), summing to 12 min.", "r²SCAN single point with band energies (52 atoms, 12 k-points, bands at 1 k-point): 21 s on 4 vCPUs (AMD EPYC).", "HSE06 single point with band energies (52 atoms, 12 k-points, bands at 2 k-points): 78 s on 32 vCPUs (AMD EPYC).", "HSE06 single point, 4 runs (104 atoms, cell with vacuum): from 2.1 min (2 k-points) to 3.5 min (4 k-points) on 16 vCPUs (AMD EPYC), summing to 10 min.", "Together these used 23 vCPU-hours.", "These runs were for 7 cuts of its faces together."]}}